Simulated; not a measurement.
{"formula": "Ba2LaTaO6", "space_group": "C2/m", "property": "point defect", "of": {"defect": "W on Ta's site"}, "method": {"name": "HSE06 supercell at one k-point, with the atoms held where r²SCAN left them after a search in PBEsol, and corrected for its size", "program": "VASP 6.6.1, with our DFT code for the band gap and the permittivities, and pydefect 0.10.1 for the correction"}, "notes": ["Charges from +1 to −3 were calculated, in a supercell of 60 atoms whose images lie 10.5 Å apart. There, at one mean-value k-point, away from Γ, VASP relaxed 19 defect structures with PBEsol, and then, with r²SCAN, the best at each charge that the defect held. A relaxation stops, often at its first step in the second functional, once it is predicted to gain under 4 meV more in the first or 8 meV in the second, and that gain is counted. One that runs out of steps may have up to 50 meV left. The size correction (after Kumagai and Oba) uses a static permittivity of 30 to 48 by axis.", "Where W has a partly filled d or f shell, its levels are less sure, since its structures and spins come from semilocal functionals, and a hybrid too can misplace such a shell.", "Each charge's spin was chosen at a k-point that splits degenerate levels, and in PBEsol unless another came close there, so a higher one may be the true one. Only the nearest neighbours are listed, so longer bonds may be left out.", "In such a compound of Ta, HSE06's gap may be too wide as well as too narrow, and the levels' depths err with it.", "Spin–orbit coupling is left out, though it is strong in the 5d shell of W, so any level or spin that involves that shell is less sure.", "The remaining notes are on the crystal's structure and ground state.", "In a wide-gap oxide of Ti, V, Nb, Ta, Mo or W, the gap in r²SCAN is typically 0 to 15% below the measured edge of absorption, by our tests."], "structure": {"cell": {"a": 10.533, "b": 6.094, "c": 6.169, "beta": 125.14}, "sites": [["Ba", "4i", 0.2479, 0, 0.7412], ["La", "2a", 0, 0, 0], ["Ta", "2d", 0, 0.5, 0.5], ["O", "4i", 0.2738, 0, 0.2023], ["O", "8j", 0.0394, 0.269, 0.3145]], "relaxed_in": "r²SCAN", "starting_structure": "a calculated one from the Materials Project"}, "values": {"host_band_gap_eV": 5.1, "stable_charges": [1, 0, -1, -2], "transition_levels": [{"charges": "+1/0", "above_valence_band_eV": 3.77, "below_conduction_band_eV": 1.33}, {"charges": "0/-1", "above_valence_band_eV": 4.29, "below_conduction_band_eV": 0.81}, {"charges": "-1/-2", "above_valence_band_eV": 4.68, "below_conduction_band_eV": 0.42}]}, "ground_state": {"method": "r²SCAN", "program": "our DFT code", "energy_above_hull_meV_per_atom": 0, "magnetic_order": "none"}, "notes_on_the_results": {"notes": ["VASP then ran HSE06 on five of the defect's structures and on the perfect cell, with the atoms held. Those are the states that were stable in r²SCAN or might become so, with any other spin that lay lowest in PBEsol but that neither of the two could hold, and the hybrid hasn't tested any other charge. The valence-band top is the perfect cell's highest level, moved by r²SCAN's step from its k-point to the true top, and the gap of 5.1 eV is HSE06's by our DFT code. These values leave out spin–orbit coupling, which hardly changes the ground state's gap.", "As the Fermi level rises through the gap, the defect's charge goes from +1 to 0, then −1, then −2. (+1/0) lies 3.77 eV above the valence-band top and 1.33 eV below the conduction-band bottom. (0/−1) lies 4.29 eV above the valence-band top and 0.81 eV below the conduction-band bottom. (−1/−2) lies 4.68 eV above the valence-band top and 0.42 eV below the conduction-band bottom.", "Counting from the valence-band top, the study from r²SCAN's energies, in the same gap, has (+1/0) at 3.94 eV; (0/−1) at 4.38 eV; (−1/−2) at 4.71 eV.", "At a charge of +1, it has 6 O at 1.93 Å, where Ta had 6 O at 2.00 Å. At a charge of 0, with one unpaired electron and 84% of the atoms' spin on one W, it has 6 O at 1.93 to 2.01 Å, where Ta had 6 O at 2.00 Å. At a charge of −1, with two unpaired electrons and 89% of the atoms' spin on one W, it has 6 O at 2.02 to 2.07 Å, where Ta had 6 O at 2.00 Å. At a charge of −2, with three unpaired electrons and 89% of the atoms' spin on one W, it has 6 O at 2.09 Å, where Ta had 6 O at 2.00 Å.", "In HSE06 some of the charge is in a band at a charge of −3, so that state is left out."], "on_the_method": {"known_error": "Twenty donors' levels were 0.13 eV from measured ones on average, but the eight deeper than 0.1 eV were 0.3 off and the worst 1.2."}}, "run_times": {"this_property": ["Our DFT code, r²SCAN single point (10 atoms, 60 k-points): 7 s on 4 vCPUs (AMD EPYC).", "Our DFT code, HSE06 single point with band energies (10 atoms, 3×3×3 k-mesh, bands at 8 k-points): 31 s on 16 vCPUs (AMD EPYC).", "Our DFT code, r²SCAN single point with band energies (10 atoms, 5×5×5 k-mesh, bands at 4 k-points): 15 s on 4 vCPUs (Intel Xeon).", "Our DFT code, r²SCAN DFPT Γ-point phonons, permittivity and Born charges with their ground state (10 atoms, 60 k-points, further k-points of its own for the field's response): 18 s on 16 vCPUs (AMD EPYC).", "pydefect, finite-size charge corrections, 26 runs: 2 to 3 s each on 4 vCPUs, summing to 54 s.", "Its runs, timed or not, include those on the perfect crystal, and the semilocal search for the defect's structures."]}}